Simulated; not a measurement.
{"formula": "Lu2MoO6", "space_group": "I-42m", "property": "lattice thermal conductivity", "of": {"temperature_K": 300}, "method": {"name": "harmonic phonons by finite displacements in r²SCAN", "program": "Our DFT code for the forces and phonopy 4.13 for the interpolation, with our own scripts for the force constants and sums", "known_error": "In our tests of r²SCAN, 11 of 136 crystals with a measured structure had an imaginary mode, and in 7 crystals whose lowest mode was at 20i to 73i cm⁻¹, VASP's lay within 9 cm⁻¹ of it."}, "notes": ["Wavevectors q are in the reciprocal axes of the conventional cell.", "The remaining notes are on the crystal's structure and ground state.", "In a wide-gap oxide of Ti, V, Nb, Ta, Mo or W, the gap in r²SCAN is typically 0 to 15% below the measured edge of absorption, by our tests."], "structure": {"cell": {"a": 4.007, "c": 15.108}, "sites": [["Lu", "4e", 0, 0, 0.3144], ["Mo", "2a", 0, 0, 0], ["O", "4d", 0, 0.5, 0.25], ["O", "8i", 0.2458, 0.2458, 0.0718]], "relaxed_in": "r²SCAN", "starting_structure": "a calculated one from the Alexandria database"}, "values": {"conductivity_W_per_m_K": null}, "ground_state": {"method": "r²SCAN", "program": "our DFT code", "energy_above_hull_meV_per_atom": 63, "magnetic_order": "none"}, "notes_on_the_results": {"notes": ["No conductivity was calculated, since the Boltzmann equation needs every phonon to be real.", "There are imaginary modes at 2 of the 10 wavevectors that were calculated. The lowest calculated mode is 75i cm⁻¹ at q = (1/2, 1/2, 0). It has 100% of its kinetic energy on O, and moves the atoms mostly perpendicular to c. O moves furthest. So the crystal would distort at 0 K, unless zero-point motion prevents it. Heat can make such a structure stable, which harmonic phonons can't show.", "The remaining notes are on the crystal's structure and ground state.", "The crystal lies 63 meV per atom above another structure of this formula, one from the Materials Project in space group C2/c."]}, "run_times": {"this_property": ["Our DFT code, r²SCAN single point, 38 runs: from 14 s (9 atoms, 128 k-points) to 39 s (18 atoms, 64 k-points) on 4 vCPUs (AMD EPYC), summing to 19 min.", "Our DFT code, r²SCAN single point, 48 runs (36 atoms, 32 k-points): 14 to 31 s each on 16 vCPUs (AMD EPYC), summing to 18 min.", "Our DFT code, r²SCAN DFPT permittivity and Born charges with their ground state (9 atoms, 64 k-points, further k-points of its own for the field's response): 17 s on 4 vCPUs (AMD EPYC).", "phonopy, phonon spectrum and thermal properties from given force constants (9 atoms): 2 s on 4 vCPUs (AMD EPYC).", "phonopy, phonon density of states from given force constants (9 atoms): 2 s on 4 vCPUs (AMD EPYC).", "Together these used 6.1 vCPU-hours."]}}